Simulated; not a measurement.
{"formula": "Hf3IrSi3", "space_group": "C2/m", "property": "Bader charges", "method": {"name": "r²SCAN, with Bader's analysis of the density", "program": "our DFT code", "known_error": "In our tests on over 100 crystals, our DFT code's and VASP's mean charges of an element differed by 0.01 e in the median, and by about 0.3 e at most, in perchlorates, where our DFT code's match a calculation with all the electrons."}, "notes": ["Sites are numbered by element in the order of the structure's list, and are given only where an element's atoms differ by 0.05 e or more.", "A Bader charge is not an oxidation state: in a salt it's usually smaller, and in an alloy it also counts how the atoms share the space.", "Our own script averages the atoms' charges, and gives any maximum of the density on a bond between two like atoms of a non-metal or metalloid to those atoms.", "Electrons between the atoms, as in an electride, count as an atom's unless the density has a maximum there.", "The values leave out spin–orbit coupling."], "caution": "The crystal's structure or ground state is in some doubt; see the notes after the results.", "values": {"mean_charges_e": {"Hf": 1.48, "Ir": -2.05, "Si": -0.79}, "charges_of_unlike_sites_e": {"Hf1": 1.61, "Hf2": 1.37, "Hf3": 1.45, "Si1": 0.18, "Si2": -1.45, "Si3": -1.11}, "mean_basin_volumes_Å3": {"Hf": 14.4, "Ir": 21.5, "Si": 17.1}}, "structure": {"cell": {"a": 10.009, "b": 3.908, "c": 12.693, "beta": 110.49}, "sites": [["Hf", "4i", 0.0142, 0, 0.3729], ["Hf", "4i", 0.1076, 0, 0.9205], ["Hf", "4i", 0.2433, 0, 0.2234], ["Ir", "4i", 0.263, 0, 0.592], ["Si", "4i", 0.3763, 0, 0.4506], ["Si", "4i", 0.3852, 0, 0.926], ["Si", "4i", 0.4688, 0, 0.7672]], "relaxed_in": "r²SCAN", "starting_structure": "a calculated one from the Alexandria database"}, "ground_state": {"method": "r²SCAN", "program": "our DFT code", "energy_above_hull_meV_per_atom": 44, "magnetic_order": "none"}, "notes_on_the_results": {"notes": ["The remaining notes are on the crystal's structure and ground state.", "Another structure of this formula, one built by analogy with a form of Sc₃IrSi₃, in space group Pnma, lies 28 meV per atom below the crystal."]}, "run_times": {"this_property": ["Our DFT code, r²SCAN single point with Bader charges (14 atoms, 432 k-points): 45 s on 16 vCPUs (Intel Xeon)."]}}